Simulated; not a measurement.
{"film": "amorphous InGaZnO₄", "defect": "one H in an oxygen vacancy", "method": "Plane-wave PAW DFT in VASP 6.6.1, with the potentials In_d, Ga_d_GW, Zn, O and H, at 450 eV, in a periodic amorphous cell of about 72 metal atoms, made self-consistent at the one k-point (¼, ¼, ¼). Each run begins with a rough one in PBEsol, which in a charged cell gives a BRMIX warning, as it starts from neutral atoms. Every run is a single point at a structure that r²SCAN relaxed in our DFT code, in a cell that a learned potential had quenched. A defect's structure is a minimum from a search about one site. It needn't be the lowest there, nor its charge the stable one. The cell has one defect for about 100 O, and a uniform background cancels any charge. Its O are matched to the perfect film's by the least movement, which also names any vacant site, and a distance from the defect is from the nearest of that site and its H. r²SCAN and LAK are meta-GGAs, and HSE06 is a screened hybrid. A shift is a core electron's binding energy, as XPS sees it, less its element's mean in the perfect cell. An initial-state shift has no hole, and is that of the depth of r²SCAN's 1s level, for the metals too. A shift with the hole comes from the cost in total energy of taking an electron from one atom's O 1s, In 3d, Ga 2p or Zn 2p shell and out of the cell, while the valence electrons relax, without spin, and the atoms and the other core electrons are held. That cost less the 1s level's depth is set against its mean over eight O, or two atoms of that metal, drawn at random from the perfect cell, and the difference is added to the initial-state shift. A defect's cell is aligned with the perfect one on the levels of the half of the atoms that lie furthest from the defect. The atoms described are any hydroxyl's O, the nearest metal to any H on metal and, where electrons are trapped, the nearby metal or pair of metals whose spheres gain most s electrons in r²SCAN. Beside an H, those must also match the metals that hold the electrons in our DFT code. If that leaves no O or no metal, the most changed one is added, which is that within 4 Å whose 1s level the defect moves most, up or down. In, Ga and Zn count as bonded to O within 2.65, 2.35 and 2.5 Å, and to H within 2.45, 2.2 and 2.25, and H to O within 1.3.", "film's_making": "The film is modelled by 8 cubic, periodic and stoichiometric cells of 168 atoms, with no surface and no hydrogen of their own. A learned potential cooled each from a melt, at 10 K/ps from 1,900 to 700 K, at no pressure. r²SCAN relaxed the cells to zero pressure, though a cube keeps a shear stress of about 1 GPa, and aged them: it put a vacancy (neutral, and +2) or a proton at each O, or a hydride beside each metal atom, relaxed, undid that and relaxed again, and kept any form that was over 0.04 eV lower with no O–O or metal–metal bond. A wider search can still find lower ones. A sputtered or ALD film isn't made so, and its structure may differ.", "known_errors": "An initial-state shift can have the wrong sign beside a defect: in our first 450 or so defects, r²SCAN's hole added 0.4 to 1.0 eV at a hydroxyl, and took 0.3 to 1.0 eV from a metal with trapped electrons, 0.2 ± 0.1 from a hydride's metal and 0.1 ± 0.2 from an O beside a vacancy. Beside a charged defect that was alone, with no free carriers, the shifts would be roughly 0.2 eV higher for each positive charge and lower for each negative one, which can be 100% of them, and that isn't added. The few drawn atoms leave the zero of the shifts with a hole unsure by about 0.04 eV, or 8% of a shift of 0.5 eV. In five defects' cells, a cutoff of 600 eV or four k-points moved r²SCAN's shifts by at most 0.01 eV, or 2% of their mean size. Between gases, such shifts were within about 5% of those of PySCF with all electrons, though each metal had only two or three gases. No larger cell was tried, and no second code has repeated a film.", "lab_check": "Against hydroxyls' measured O 1s shifts in eight crystalline hydroxides and oxyhydroxides, r²SCAN's were 14% (0.16 eV) off on average, mostly too small, which passes our bar of 25%. LAK's and HSE06's were 12% off. In amorphous InGaZnO₄, ZnGa₂O₄ and ZnAl₂O₄, seven separations of O 1s from a metal's line, less the same in that metal's own oxide, were 92% (0.23 eV) off in r²SCAN, which misses that bar, though the sources themselves scatter by 0.1 to 0.3 eV. The shifts of metal–metal bonds in GaSe and InSe had the right sign and were 33% too small, but are too few for a test. No shift at a vacancy or a hydride was checked.", "series": "XPS shifts: single H atoms in oxygen vacancies in amorphous InGaZnO₄", "cell": {"name": "cell 3, site 119", "atoms_with_no_defect": "In24 Ga24 Zn24 O96", "side_Å": 12.92, "film's_density_g/cm³": 5.84}, "charge": "−1", "hydrogen_is": "H on metal", "metals_about_the_vacant_site_in_the_perfect_film": "InGaZn2", "atoms_within_4_Å_of_the_defect_or_described_below,_by_their_numbers_in_this_cell,_xyz_in_Å": "the vacant site: -0.44 0.22 -0.28; H 167: 0.00 0.00 0.00; Zn 71: 1.01 0.53 1.17; Zn 55: 0.32 -1.24 -1.22; O 122: -2.21 1.65 0.18; O 152: 0.09 0.16 -2.56; In 18: 0.61 2.08 -1.86; O 117: 0.17 -2.66 0.06; Ga 26: -3.03 -0.02 0.40; O 155: 0.24 -0.57 2.63; O 98: 1.80 2.02 -0.15; O 151: -2.74 -1.15 -1.00; In 14: -0.72 -2.26 1.87; Zn 70: -1.92 -0.78 -2.84; O 95: 2.41 -1.40 -1.56; O 139: 2.82 -0.55 1.41; O 161: -2.48 -1.04 1.95; Ga 41: -2.63 2.35 -1.48; Zn 49: -1.56 2.84 1.70; O 142: -1.06 3.39 -1.58; O 145: -2.77 1.12 -2.82; O 115: 1.68 2.09 2.57; Ga 30: 3.69 -0.72 -0.19; O 88: -0.93 -2.56 -2.96; O 149: -1.08 1.85 3.32; In 1: -5.21 0.83 1.46", "about_this_form": ["Its H is bonded as at charge +1, and metals nearby trap the two further electrons. Except in Ga-rich films with no In, such forms nearly always lie over their site's form at +1 in HSE06, even with the Fermi level at the conduction edge."], "atoms": [{"line": "O 1s of atom 122", "is": "the most changed O within 4 Å", "neighbours_(and_how_many_O_each_metal_has)": "Ga at 1.85 Å (4 O), Ga at 1.87 Å (3 O), Zn at 2.03 Å (4 O)", "from_the_defect_Å": 2.32, "in_the_perfect_film": "Ga at 1.86 Å (4 O), Ga at 1.90 Å (4 O), In at 2.16 Å (5 O)", "moved_from_there_Å": 1.03, "initial-state_shift_in_r²SCAN_eV": -0.16, "of_which_the_change_from_the_perfect_film_eV": -0.62, "shift_with_the_hole_eV": {"r²SCAN": -0.21, "LAK": -0.23, "HSE06": -0.24}}, {"line": "Zn 2p of atom 71", "is": "the nearest metal to an H on metal", "neighbours": "O at 1.98, 2.12, 2.14 and 2.20 Å; H at 1.64 Å; nearest metal Zn at 2.69 Å", "from_the_defect_Å": 1.64, "in_the_perfect_film": "O at 1.96, 2.03, 2.05, 2.14 and 2.30 Å; nearest metal Zn at 2.68 Å", "moved_from_there_Å": 0.09, "initial-state_shift_in_r²SCAN_eV": 0.24, "of_which_the_change_from_the_perfect_film_eV": 0.16, "shift_with_the_hole_eV": {"r²SCAN": 0.02, "LAK": 0.05, "HSE06": -0.01}}, {"line": "In 3d of atom 1", "is": "a metal with a share of the trapped electrons", "neighbours": "O at 2.10, 2.17 and 2.22 Å; nearest metal Ga at 2.57 Å", "from_the_defect_Å": 5.11, "in_the_perfect_film": "O at 2.10, 2.14, 2.16, 2.20 and 2.27 Å; nearest metal In at 3.22 Å", "moved_from_there_Å": 0.43, "s_electrons_gained_in_r²SCAN": 0.2, "initial-state_shift_in_r²SCAN_eV": -0.06, "of_which_the_change_from_the_perfect_film_eV": -0.48, "shift_with_the_hole_eV": {"r²SCAN": -0.51, "LAK": -0.51, "HSE06": -0.56}}, {"line": "Ga 2p of atom 26", "is": "a metal with a share of the trapped electrons", "neighbours": "O at 1.82, 1.87 and 1.94 Å; nearest metal In at 2.57 Å", "from_the_defect_Å": 2.69, "in_the_perfect_film": "O at 1.79, 1.86, 1.86 and 1.90 Å; nearest metal Ga at 2.95 Å", "moved_from_there_Å": 0.91, "s_electrons_gained_in_r²SCAN": 0.07, "initial-state_shift_in_r²SCAN_eV": -0.14, "of_which_the_change_from_the_perfect_film_eV": -0.03, "shift_with_the_hole_eV": {"r²SCAN": -0.67, "LAK": -0.74, "HSE06": -0.7}}], "other_atoms_within_4_Å": {"columns": "the atom (and its neighbours), its distance from the defect in Å, its initial-state shift in r²SCAN, and the change in that from the perfect film, in eV", "rows": ["Zn 55 (3 O and 1 H, was 5 O) 1.77 0.32 0.25", "O 152 (InGaZn2, was InGa2Zn) 2.34 -0.23 0.01", "In 18 (5 O, was 6 O) 2.65 -0.02 0.04", "O 117 (InGaZn) 2.67 -0.09 -0.07", "O 155 (In2Zn, was In2Zn2) 2.70 -0.76 -0.42", "O 98 (In2GaZn) 2.71 0.05 0.09", "O 151 (GaZn2) 2.77 -0.78 -0.06", "In 14 (5 O) 3.02 -0.28 -0.24", "Zn 70 (6 O, was 5 O) 3.12 -0.89 -0.35", "O 95 (InGa2Zn) 3.20 0.86 0.46", "O 139 (GaZn3) 3.20 0.49 0.03", "O 161 (InGaZn2) 3.27 0.30 -0.36", "Ga 41 (4 O) 3.28 -0.18 -0.20", "Zn 49 (4 O, was 3 O) 3.47 -0.59 -0.79", "O 142 (In3Ga) 3.48 0.16 0.04", "O 145 (InGaZn) 3.55 -0.83 -0.14", "O 115 (InGaZn2) 3.72 0.16 0.15", "Ga 30 (4 O) 3.77 0.32 0.25", "O 88 (InGaZn, was InGaZn2) 3.89 -0.52 -0.39", "O 149 (GaZn2) 3.95 -0.60 -0.32"]}, "initial-state_shifts_in_r²SCAN_of_the_cell's_95_O": {"mean_change_from_the_perfect_film_of_the_14_within_4_Å_eV": -0.11, "greatest_eV": {"here": 1.01, "at_the_same_sites_in_the_perfect_film": 1.0}, "number_over_+0.8_eV": {"here": 3, "at_the_same_sites_in_the_perfect_film": 2}}, "rough_addition_to_the_shifts_beside_the_defect_if_it_were_alone,_with_no_background_or_free_carriers,_as_a_point_charge_in_the_film's_calculated_static_permittivity_eV": -0.2, "mean_seconds_for_one_hole_on_16_vCPUs,_with_the_last_two_starting_from_r²SCAN's_orbitals": {"the start in PBEsol": 252, "r²SCAN": 462, "LAK": 524, "HSE06": 2655}, "run_times": ["r²SCAN ground state, with core levels and field gradients, in VASP, 2 runs (168 atoms): 440 to 718 s each on 16 vCPUs (AMD EPYC).", "single points with a core hole in r²SCAN, then LAK, then HSE06, in VASP, 4 runs (168 atoms): 3,727 to 4,275 s each on 16 vCPUs (AMD EPYC, Intel Xeon).", "LAK ground state, with core levels and field gradients, in VASP (168 atoms): 791 s on 16 vCPUs (AMD EPYC).", "HSE06 ground state, with core levels and field gradients, in VASP (168 atoms): 3,491 s on 16 vCPUs (AMD EPYC)."]}